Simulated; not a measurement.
{"formula": "InTiF6", "space_group": "P-1", "property": "lattice thermal conductivity", "of": {"temperature_K": 600}, "method": {"name": "the phonons' Boltzmann equation with three-phonon, four-phonon and isotope scattering but none by spins, and wave-like tunnelling between branches, on forces from r²SCAN+U", "program": "The DFT code, phono3py 4.13 and FourPhonon 1.3, with our own scripts for the force constants", "known_error": "In our tests near 300 K, some in PBEsol, crystals that were too anharmonic for this method or had imaginary modes came out at 0.3 to 4 times the measured value."}, "notes": ["The crystal is taken as perfectly ordered, and any mixing of its elements on one kind of site, as in a solid solution, would usually lower the conductivity, and greatly if their masses differ widely.", "The forces are those of the ferromagnetic state that was calculated, at 0 K. Heat that the spins carry is left out, and so is their scattering of phonons. That scattering would lower the lattice's part, above all where the spins are disordered. In our test at 300 K, MnF₂, MnO and MnTe, and NiO and Fe₂O₃ with a U, came out at 0.7 to 1.4 times their measured conductivities, but Cr₂O₃ at 3.4 times.", "An element's sites are numbered in the order in which the structure lists them.", "Wavevectors q are in the reciprocal axes of the conventional cell.", "The remaining notes are on the crystal's structure and ground state.", "In our tests on five chlorides and bromides, the gap in r²SCAN with a U was up to 1.5 eV too narrow. We have tested no fluoride, whose gap may be several eV too narrow.", "r²SCAN+U can choose the wrong magnetic order, or give one to a crystal that really has none.", "A U can give moments to a compound with one d electron that really has none, as it does the metal SrVO₃, and VO₂, whose ions really pair.", "With a U, an order of the d orbitals can distort a crystal far more than it really does."], "caution": "Some of these results are doubtful; see the notes after them.", "values": {"conductivity_W_per_m_K": null}, "structure": {"cell": {"a": 5.186, "b": 5.232, "c": 5.61, "alpha": 63.3, "beta": 62.69, "gamma": 60.95}, "sites": [["In", "1a", 0, 0, 0], ["Ti", "1h", 0.5, 0.5, 0.5], ["F", "2i", 0.1274, 0.7396, 0.7493], ["F", "2i", 0.2637, 0.6277, 0.2514], ["F", "2i", 0.3813, 0.1345, 0.7393]], "relaxed_in": "r²SCAN+U (U = 1.4 eV on Ti)", "starting_structure": "a calculated one from the Alexandria database"}, "ground_state": {"method": "r²SCAN+U", "program": "dft", "energy_above_hull_meV_per_atom": 4, "magnetic_order": "ferromagnetic", "kind_of_order_is_decided_in_this_method": false}, "notes_on_the_results": {"notes": ["Those differ slightly, which adds to the error of any difference between the runs, and can by itself fail a check.", "The conductivity isn't settled, since in displacements as large as thermal motion's at 600 K the cubic forces are 30.6% of the harmonic ones, and we trust force constants of the lattice at rest only up to 30%. The fitted force constants give no imaginary phonon.", "Its phonons' widths are on average 10.9% of their frequencies, where we trust this perturbation theory only up to 8%. The solution itself came to 1.94 W/(m K), as a mean over directions. That and the figures below may be far off, and count as no values. In our tests, crystals that were too anharmonic mostly came out at 0.4 to 0.9 times their measured conductivities, but CuI at 4 times. The force constants were fitted to the forces in 178 randomly displaced supercells, with Born charges found by perturbation theory with PBEsol+U, on the crystal as relaxed in that, with a U of 4 eV on Ti.", "By direction, the solution came to 1.73 W/(m K) along a, 1.75 along b and 2.21 along c, and its principal values are 1.73, 1.76 and 2.33. The lowest lies 16° from a.", "The heat capacity is 2.80 MJ/(m³ K). In displacements as large as classical thermal motion's, the cubic forces are 31% of the harmonic ones. The strongest bonds set that figure, which says little of a loosely held atom. Over all the modes, most of which carry little heat, the phonons' widths are on average 10.9% of their frequencies. Four-phonon collisions make 23% of the scattering of those that carry the heat.", "Half of the heat is carried by phonons below 60 cm⁻¹, and nine tenths below 355, in a spectrum that reaches 651. Half is carried by free paths of over 3.7 nm, in modes that hold 2.6% of the heat capacity. Half is carried by phonons that are faster than 2.8 km/s, and half by those that live longer than 1.3 ps. These medians follow whichever modes still carry the heat, so more scattering can raise them.", "By frequency, in steps of 50 cm⁻¹ from zero, the shares of the heat are 39, 37, 5, 4, 3, 1, 2, 3, 1 and 4%, with 3% above 500. By branch, counted from the lowest at each wavevector, the first 6 carry 30, 28, 17, 1, 1 and 1%, and the other 18 together 21%.", "These are the 8 modes with the largest shares of the heat on this mesh of 1,331 wavevectors, each with its number of equivalent wavevectors, its frequency, speed and lifetime, and their joint share: branch 3 at q = (0, 0, 1/11), ×2, 28 cm⁻¹, 4.5 km/s, 11 ps, 1.6%; branch 2 at q = (1/11, 1/11, 1/11), ×2, 20 cm⁻¹, 4.5 km/s, 7.0 ps, 1.1%; branch 2 at q = (1/11, 0, 0), ×2, 22 cm⁻¹, 4.1 km/s, 8.4 ps, 1.1%; branch 3 at q = (0, 1/11, 0), ×2, 23 cm⁻¹, 4.1 km/s, 7.6 ps, 1.0%; branch 1 at q = (0, 0, 1/11), ×2, 20 cm⁻¹, 4.2 km/s, 7.6 ps, 1.0%; branch 3 at q = (1/11, 1/11, 1/11), ×2, 23 cm⁻¹, 3.6 km/s, 8.6 ps, 0.9%; branch 3 at q = (1/11, 0, 0), ×2, 24 cm⁻¹, 3.7 km/s, 7.7 ps, 0.8%; branch 2 at q = (0, 0, 1/11), ×2, 21 cm⁻¹, 3.7 km/s, 7.7 ps, 0.8%. The modes nearest Γ also stand for the longer waves that the mesh misses, so their shares, and those of the lowest frequencies, depend on the mesh. The four-phonon rates are sampled at random, so the lifetime and share of a mode that is scattered mostly that way can be far off.", "It would be 22% higher without four-phonon scattering, the same with one isotope of each element, and 1% lower by relaxation times, which treat every collision as resisting the flow. Tunnelling between modes gives 33% of it, or 0.64 W/(m K), which is left out of the shares of the heat above. Our own correction for the longest sound waves, which phono3py's mesh samples poorly, gives 5% of the conductivity. In grains of 100 nm, whose walls scatter every phonon, it is 1.85 W/(m K), or 95% as much. That includes 0.64 W/(m K) of tunnelling, which was calculated again with the walls' scattering added to the modes' widths. Of the heat in those grains, tunnelling aside, half is carried below 63 cm⁻¹ and nine tenths below 365, and the lowest three branches carry 74%. With tunnelling, the conductivity within such a grain is 1.66 W/(m K) along a, 1.68 along b and 2.08 along c. Tunnelling isn't calculated again for the mean values without four-phonon scattering and with one isotope of each element, but is held at 0.64 W/(m K).", "By the fitted force constants, the lowest optical mode at Γ is 105 cm⁻¹, with 100% of its kinetic energy on F (59% on F2 and 23% on F3); and the lowest mode of the waves that double the cell, at q = (1/2, 1/2, 0), is 46 cm⁻¹, moving the atoms mostly along c, with 49% of its kinetic energy on In, 33% on F (19% on F1 and 14% on F2) and 18% on Ti. A mode can be low because its atoms are heavy, so these shares needn't show which atom is held most loosely.", "At 600 K its phonons are strongly damped. Heat then also shifts their frequencies, which is left out, and can change the value by a third or more.", "A separate calculation of its harmonic spectrum, by frozen waves, found no imaginary mode at its own wavevectors.", "The remaining notes are on the crystal's structure and ground state.", "The crystal's relaxation began in space group R-3 with 8 atoms in the primitive cell, and didn't keep that symmetry.", "The magnetic order is undecided, since the lowest states are too close to rank with confidence.", "The gap depends on the order: in r²SCAN+U and on the same k-points, another state, with opposed spins and no net moment, has a gap that is 0.14 eV wider."]}, "run_times": {"this_property": ["Drawing of randomly displaced supercells: 2 s on 4 vCPUs (AMD EPYC).", "r²SCAN+U single point, 177 runs (spin-polarised): from 13 s (24 atoms, 18 k-points) to 2.7 min (40 atoms, 20 k-points) on 16 vCPUs, summing to 2.2 h.", "r²SCAN+U single point, 4 runs (32 atoms, 9 k-points, spin-polarised): 73 s to 3.0 min each on 4 vCPUs (AMD EPYC), summing to 7.2 min.", "r²SCAN+U single point (24 atoms, 24 k-points, spin-polarised): 3.9 min on 16 vCPUs (AMD EPYC).", "PBEsol+U single point, 4 runs (8 atoms, spin-polarised): from 7 s (48 k-points, light settings) to 11 s (100 k-points) on 4 vCPUs (AMD EPYC), summing to 36 s.", "PBEsol+U search for the lowest filling of the orbitals, 2 runs (8 atoms, 3×3×3 k-mesh, spin-polarised, light settings): 7 to 22 s each on 4 vCPUs (AMD EPYC).", "PBEsol+U relaxation, 2 runs (8 atoms, spin-polarised): 14 s (7×7×7 k-mesh, 2 steps) and 29 s (100 k-points, 13 steps) on 16 vCPUs (AMD EPYC).", "PBEsol+U single point with band energies, 2 runs (8 atoms, 7×7×7 k-mesh, spin-polarised): 14 s (bands at 31 k-points) and 15 s (bands at 259 k-points) on 16 vCPUs (AMD EPYC).", "PBEsol+U DFPT permittivity and Born charges with their ground state (8 atoms, 5×5×5 k-mesh, further k-points of its own for the field's response, spin-polarised): 60 s on 16 vCPUs (AMD EPYC).", "phono3py and FourPhonon, phonon Boltzmann transport with three-phonon scattering and randomly sampled four-phonon processes, after a fit of force constants to given forces (8 atoms, 1,331 three-phonon q-points): 12 min on 16 vCPUs (AMD EPYC).", "Together these used 41 vCPU-hours."]}}